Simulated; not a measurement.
{"formula": "GeSe", "space_group": "Pnma", "property": "shifts of the vibrations at Γ with pressure", "method": {"name": "harmonic modes at Γ, from force constants by displacements in r²SCAN+rVV10, in cells with 2% less and more volume, with the shape and atoms relaxed", "program": "The DFT code, with our own scripts for the modes and their slopes", "known_error": "In our tests on 14 insulators without moments, half of 62 measured slopes, all under 10 cm⁻¹ per GPa, were met within 0.4, and nine in ten within 1.1."}, "notes": ["A Grüneisen parameter is −d ln ν/d ln V, and a slope is that times the frequency over the bulk modulus, both at zero pressure and 0 K.", "Under 50 cm⁻¹ neither a Grüneisen parameter nor a slope counts as a value, since a small error in the forces can change them much.", "In our tests, two codes' Grüneisen parameters differed by up to 0.15 for lines above 170 cm⁻¹, and mostly by up to 0.4 for those from 90 to 150, and none under 90 was compared. For a line near 90 cm⁻¹ that pressure softens fast, they were −5.9 and −4.4.", "Polar modes are taken at their transverse frequencies.", "The remaining notes are on the crystal's structure and ground state.", "A real form can lie above another if it is made at high pressure or temperature. DFT can also misrank two forms, as r²SCAN puts rutile above anatase, and hcp Co above bcc."], "caution": "The crystal's structure or ground state is in some doubt; see the notes after the results.", "structure": {"cell": {"a": 10.957, "b": 3.798, "c": 4.547}, "sites": [["Ge", "4c", 0.1242, 0.25, 0.1164], ["Se", "4c", 0.3518, 0.25, 0.9896]], "relaxed_in": "r²SCAN+rVV10", "starting_structure": "a measured one from the Crystallography Open Database"}, "values": {"highest_mode_slope_cm-1_per_GPa": -1.4, "highest_mode_gruneisen_parameter": -0.16, "least_gruneisen_parameter_of_modes_from_50_cm-1": -0.68, "modes": [{"frequency_cm-1": 35, "symmetry": "B3g", "allowed_in": "Raman", "gruneisen_parameter": null, "slope_cm-1_per_GPa": null, "kinetic_energy_and_motion": "Ge 50%, Se 50%"}, {"frequency_cm-1": 35, "symmetry": "Ag", "allowed_in": "Raman", "gruneisen_parameter": null, "slope_cm-1_per_GPa": null, "kinetic_energy_and_motion": "Se 51%, Ge 49%"}, {"frequency_cm-1": 83, "symmetry": "Ag", "allowed_in": "Raman", "gruneisen_parameter": 0.1, "slope_cm-1_per_GPa": 0.4, "kinetic_energy_and_motion": "Ge 58%, Se 42%"}, {"frequency_cm-1": 165, "symmetry": "B3g", "allowed_in": "Raman", "gruneisen_parameter": -0.1, "slope_cm-1_per_GPa": -0.3, "kinetic_energy_and_motion": "Se 50%, Ge 50%; stretches Ge–Se"}, {"frequency_cm-1": 172, "symmetry": "B1g", "allowed_in": "Raman", "gruneisen_parameter": 0.34, "slope_cm-1_per_GPa": 2.2, "kinetic_energy_and_motion": "Se 66%, Ge 34%; stretches Ge–Se"}, {"frequency_cm-1": 181, "symmetry": "Ag", "allowed_in": "Raman", "gruneisen_parameter": 0.58, "slope_cm-1_per_GPa": 4.1, "kinetic_energy_and_motion": "Se 62%, Ge 38%; stretches Ge–Se"}, {"frequency_cm-1": 190, "symmetry": "B3u", "allowed_in": "infrared", "gruneisen_parameter": -0.68, "slope_cm-1_per_GPa": -5.0, "kinetic_energy_and_motion": "Se 51%, Ge 49%; stretches Ge–Se"}, {"frequency_cm-1": 205, "symmetry": "Ag", "allowed_in": "Raman", "gruneisen_parameter": -0.11, "slope_cm-1_per_GPa": -0.9, "kinetic_energy_and_motion": "Ge 54%, Se 46%; stretches Ge–Se"}, {"frequency_cm-1": 208, "symmetry": "B2g", "allowed_in": "Raman", "gruneisen_parameter": -0.05, "slope_cm-1_per_GPa": -0.4, "kinetic_energy_and_motion": "Se 52%, Ge 48%; stretches Ge–Se"}, {"frequency_cm-1": 236, "symmetry": "B2g", "allowed_in": "Raman", "gruneisen_parameter": -0.16, "slope_cm-1_per_GPa": -1.4, "kinetic_energy_and_motion": "Ge 51%, Se 49%; stretches Ge–Se"}], "other_modes_as_cm-1_and_gruneisen_parameter": [[59, 3.9], [78, -0.2], [80, -0.2], [81, 0.9], [90, -0.4], [104, 0.4], [164, -0.1], [169, 0.2], [179, 0.35], [201, -0.17], [214, -0.21]], "bulk_modulus_GPa": 26, "percent_change_of_axes_for_1_percent_of_volume": {"a": 0.43, "b": 0.01, "c": 0.56}}, "measured": ["Measured: bulk modulus 37.9 GPa."], "ground_state": {"method": "r²SCAN+rVV10", "program": "dft", "energy_above_hull_meV_per_atom": 29, "magnetic_order": "none"}, "notes_on_the_results": {"notes": ["A separate calculation of its harmonic spectrum, by frozen waves, found no imaginary mode at its own wavevectors.", "The remaining notes are on the crystal's structure and ground state.", "The crystal lies 29 meV per atom above another structure of this formula, one from Alexandria in space group R-3m.", "At its size, the gap in r²SCAN+rVV10 is typically 20 to 40% too narrow, by our tests, and can be under half the real one."]}, "run_times": {"this_property": ["r²SCAN+rVV10 relaxation in a fixed cell, 6 runs (8 atoms, 210 k-points): from 5 s (1 step) to 41 s (6 steps) on 16 vCPUs (AMD EPYC), summing to 2.0 min.", "r²SCAN+rVV10 finite-difference Γ-point phonons with their ground state, 4 runs (8 atoms): from 2.4 min to 4.2 min (both of those: 480 k-points) on 16 vCPUs, summing to 13 min.", "Together these used 4.1 vCPU-hours."]}}